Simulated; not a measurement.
{"formula": "RbCON4H", "space_group": "P-1", "property": "Bader charges", "method": {"name": "r²SCAN, with Bader's analysis of the density", "program": "our DFT code", "known_error": "In our tests on over 100 crystals, our DFT code's and VASP's mean charges of an element differed by 0.01 e in the median, and by about 0.3 e at most, in perchlorates, where our DFT code's match a calculation with all the electrons."}, "notes": ["Sites are numbered by element in the order of the structure's list, and are given only where an element's atoms differ by 0.05 e or more.", "A Bader charge is not an oxidation state: in a salt it's usually smaller, and in an alloy it also counts how the atoms share the space.", "Our own script averages the atoms' charges, and gives any maximum of the density on a bond between two like atoms of a non-metal or metalloid to those atoms.", "The remaining notes are on the crystal's structure and ground state.", "The gap in r²SCAN is typically 20 to 30% too narrow, by our tests."], "structure": {"cell": {"a": 4.915, "b": 7.229, "c": 7.417, "alpha": 64.48, "beta": 72.08, "gamma": 89.65}, "sites": [["Rb", "2i", 0.1151, 0.4226, 0.2714], ["C", "2i", 0.3817, 0.9154, 0.7825], ["O", "2i", 0.3362, 0.7252, 0.8359], ["N", "2i", 0.1853, 0.0505, 0.7544], ["N", "2i", 0.3093, 0.2421, 0.6971], ["N", "2i", 0.37, 0.9677, 0.2603], ["N", "2i", 0.4257, 0.7722, 0.3104], ["H", "2i", -0.0289, 0.0243, 0.7644]], "relaxed_in": "r²SCAN", "starting_structure": "a measured one from the Crystallography Open Database"}, "values": {"mean_charges_e": {"Rb": 0.9, "C": 1.86, "O": -1.32, "N": -0.5, "H": 0.54}, "charges_of_unlike_sites_e": {"N1": -0.89, "N2": -0.15, "N3": -0.78, "N4": -0.16}, "mean_basin_volumes_Å3": {"Rb": 27.3, "C": 4.8, "O": 19.0, "N": 14.2, "H": 2.2}}, "ground_state": {"method": "r²SCAN", "program": "our DFT code", "energy_above_hull_meV_per_atom": 208, "magnetic_order": "none"}, "run_times": {"this_property": ["Our DFT code, r²SCAN single point with Bader charges (16 atoms, 180 k-points): 10 s on 16 vCPUs (AMD EPYC)."]}}